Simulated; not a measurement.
{"formula": "Ti6Nb2Mo", "space_group": "P-3m1", "property": "Bader charges", "method": {"name": "r²SCAN, with Bader's analysis of the density", "program": "our DFT code", "known_error": "In our tests on over 100 crystals, our DFT code's and VASP's mean charges of an element differed by 0.01 e in the median, and by about 0.3 e at most, in perchlorates, where our DFT code's match a calculation with all the electrons."}, "notes": ["Sites are numbered by element in the order of the structure's list, and are given only where an element's atoms differ by 0.05 e or more.", "A Bader charge is not an oxidation state: in a salt it's usually smaller, and in an alloy it also counts how the atoms share the space.", "Our own script averages the atoms' charges, and gives any maximum of the density on a bond between two like atoms of a non-metal or metalloid to those atoms.", "Electrons between the atoms, as in an electride, count as an atom's unless the density has a maximum there.", "The remaining notes are on the crystal's structure and ground state.", "r²SCAN can give a metal moments that are too large, or that the real one lacks, and can choose the wrong order."], "structure": {"cell": {"a": 4.547, "c": 8.622}, "sites": [["Ti", "2c", 0, 0, 0.3263], ["Ti", "2d", "1/3", "2/3", 0.0994], ["Ti", "2d", "1/3", "2/3", 0.7777], ["Nb", "2d", "1/3", "2/3", 0.4443], ["Mo", "1a", 0, 0, 0]], "relaxed_in": "r²SCAN", "starting_structure": "a calculated one from the Alexandria database"}, "values": {"mean_charges_e": {"Ti": 0.68, "Nb": -0.91, "Mo": -2.3}, "charges_of_unlike_sites_e": {"Ti1": 0.66, "Ti2": 0.78, "Ti3": 0.61}, "mean_basin_volumes_Å3": {"Ti": 13.4, "Nb": 23.0, "Mo": 28.1}}, "ground_state": {"method": "r²SCAN", "program": "our DFT code", "energy_above_hull_meV_per_atom": 59, "magnetic_order": "ferromagnetic"}, "run_times": {"this_property": ["Our DFT code, r²SCAN single point with Bader charges (9 atoms, 726 k-points, spin-polarised): 28 s on 16 vCPUs (AMD EPYC)."]}}